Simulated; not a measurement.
{"material": "amorphous SiO₂/largely crystalline HfO₂ with an oxide layer of 75% Pm and 25% Mg", "family": "dipole layers between amorphous silica and largely crystalline hafnia", "design": {"dopant": "Pm", "codopant": "Mg", "share": 25}, "added_cations_1e14_per_cm2": {"Mg": 1.81, "Pm": 5.44}, "method": "Learned potentials made this structure. NEP89 quenched the two films, and PET-MAD relaxed them, and then, with every mass set to 25 u, melted the middle of the stack at 5000 K, held it at 3200 K for 4.5 ps, cooled it to 1400 K in 9 ps and then to 100 K, and relaxed it. r²SCAN in our DFT code at 500 eV (PAW, Γ point, dipole correction) then relaxed it for up to 12 steps, towards 0.12 eV/Å. Atoms tagged 0 stayed where the potentials put them, and those tagged 2 moved as one body. The undoped stacks' and crystalline oxides' values were calculated beforehand in our DFT code, with the same PAW files. A threshold shift is the vacuum step of a blank, which is the same stack with a layer of HfO₂, less this stack's. The learned potential is poor for open 4f shells, so it melted La in place of Pm, and only the DFT relaxation tells the two apart. There Pm is trivalent, with its 4f electrons held in the core, so their levels are left out of the gap.", "check_against_measurements": "This method missed its check: for six elements, differences between mean shifts were 0.32 V off, where 0.25 was allowed and predicting no change gives 0.44. That supports a large change's direction, and not its size. The other quantities are unchecked. No measured shift was compared for Pm.", "limits": "There is no silicon channel, gate metal or fixed charge, and the layer was put at the interface by hand. The potentials have no explicit long-range electrostatics. PET-MAD's energies favour large dipoles more than r²SCAN's do, so it probably exaggerates differences between layers. The slab's free faces can set its gap. The melt's height is fixed by an assumed volume for each oxide, which the added thickness mostly repeats.", "note": "This is one small glass. Its step scatters from glass to glass by 0.6 to 1.2 V, depending on the layer, so only the mean of many is a prediction. A state's shares are as our DFT code divides it among the atoms, and another division would give other shares.", "caution": "Some of these results are doubtful; see the notes after them.", "zero_of_the_shifts": "The blank only adds HfO₂ to HfO₂, which should shift nothing, yet its vacuum step lies 0.26 ± 0.05 V from that of the stack with no layer, for an unknown cause. So the zero of these shifts is unsure by about that much, and those from the blank were mostly more negative than the measured ones.", "threshold_shift_of_all_cells_V": {"mean": -0.619, "standard_error": 0.078, "cells": 128, "mean_from_the_stack_with_no_layer": -0.355}, "r2SCAN": {"vacuum_step_hafnia_less_silica_eV": -1.343, "slab_gap_eV": 4.145, "highest_filled_state_shares": {"Si": 0.0, "O": 0.94, "Hf": 0.03, "Pm": 0.02, "Mg": 0.0}, "lowest_empty_state_shares": {"Si": 0.01, "O": 0.47, "Hf": 0.38, "Pm": 0.14, "Mg": 0.0}, "threshold_shift_V": -0.523, "largest_force_left_eV_per_angstrom": 0.485, "dopants": {"Mg": {"effective_coordination_number": 3.93, "oxygen_bond_angstrom": 1.993, "share_of_its_oxygens_on_Si": 0.88, "share_of_its_oxygens_on_Hf": 0.12}, "Pm": {"effective_coordination_number": 5.66, "oxygen_bond_angstrom": 2.367, "share_of_its_oxygens_on_Si": 0.56, "share_of_its_oxygens_on_Hf": 0.5}}, "Si_O_Si_bridges": 39, "oxygens_on_one_Si": 19, "O_O_bonds": 0}, "structure_from_the_learned_potentials": {"cell_angstrom": [10.5, 10.5, 29.0], "elements": "Si O O O O Si O Si O O O O O O O O Si O O O O Si Si O Si Si Si Si O O O O O O O O O Si O O O Si Si O O O Si O Si Si Si Si O O Si O O O O O O O Si Si O O Si Si O Si O O O O O O O Hf O O O O O O Hf Hf Hf Hf Hf Hf Hf O O Hf Hf Hf Hf Hf Hf Hf Hf Hf Hf O O O O O Hf O O O Hf O O Hf O O O O O O O O O O O O O Hf O O Hf O O O O O Hf O O O O O O O O Pm Mg Pm O Mg O Pm O O O Pm O O Pm Pm O", "tags": "0000011001100101111111111000100010000001101111100111010010010100111111102211121211121211122221211111122122122111212211122212221222112222111221121111111111111111111", "positions_angstrom": [[9.438, 1.567, 7.295], [3.667, 6.087, 7.455], [10.252, 8.343, 5.675], [7.912, 2.169, 7.448], [0.241, 3.894, 8.576], [0.592, 6.871, 11.496], [5.286, 4.435, 16.063], [0.986, 3.529, 7.203], [6.335, 0.138, 7.21], [8.09, 4.237, 12.993], [3.389, 8.854, 13.227], [3.45, 8.221, 8.978], [4.907, 9.695, 5.318], [1.574, 2.178, 10.59], [9.073, 8.654, 8.174], [3.489, 3.435, 14.864], [3.684, 3.913, 16.448], [6.31, 3.373, 11.244], [0.571, 5.409, 10.732], [0.198, 7.998, 17.972], [2.211, 7.103, 11.753], [6.245, 7.029, 10.607], [7.609, 4.346, 11.459], [10.261, 7.952, 10.589], [10.024, 4.888, 9.607], [6.342, 1.71, 7.565], [2.511, 9.424, 8.388], [1.383, 8.343, 5.878], [8.59, 10.232, 17.71], [2.467, 2.821, 7.325], [5.47, 8.047, 7.258], [5.261, 2.635, 6.749], [5.975, 1.844, 9.129], [9.355, 0.16, 6.515], [1.267, 4.969, 6.529], [10.402, 2.577, 6.439], [9.43, 6.233, 8.915], [3.481, 10.419, 5.73], [10.253, 1.352, 8.689], [1.752, 10.279, 9.505], [5.493, 6.454, 9.293], [2.72, 5.62, 6.208], [5.134, 10.206, 16.41], [8.787, 4.113, 10.371], [3.066, 3.778, 12.232], [6.943, 6.888, 14.33], [2.801, 2.282, 11.699], [7.583, 8.795, 5.93], [6.082, 9.27, 6.394], [6.886, 8.491, 14.527], [3.736, 7.528, 12.423], [9.065, 7.716, 9.476], [2.229, 6.995, 5.444], [4.184, 1.734, 11.008], [9.071, 9.065, 6.586], [2.196, 9.582, 5.159], [10.245, 0.488, 11.206], [1.453, 8.596, 7.484], [3.56, 4.339, 5.542], [7.58, 7.866, 10.168], [3.37, 10.364, 7.37], [8.022, 1.051, 13.908], [4.518, 7.212, 8.267], [3.714, 2.834, 6.228], [6.862, 5.796, 11.452], [8.297, 8.954, 15.142], [6.628, 0.645, 13.134], [5.756, 1.911, 10.705], [2.302, 1.356, 12.98], [0.666, 0.916, 9.981], [4.071, 6.231, 13.366], [3.457, 1.497, 5.299], [0.281, 9.803, 21.814], [3.785, 2.029, 22.022], [5.466, 1.644, 13.668], [10.418, 6.611, 12.947], [7.172, 2.979, 18.368], [7.284, 0.557, 23.403], [5.439, 3.262, 20.192], [7.28, 9.803, 21.816], [0.823, 0.486, 18.763], [8.973, 8.794, 20.147], [0.345, 5.4, 17.669], [5.532, 6.964, 23.834], [0.245, 4.718, 19.69], [3.783, 0.556, 23.401], [8.768, 0.326, 15.765], [5.607, 1.775, 18.504], [3.864, 9.352, 19.496], [2.032, 8.394, 22.298], [9.033, 3.148, 22.318], [9.031, 4.522, 23.787], [2.034, 1.707, 23.838], [7.22, 9.245, 19.213], [5.532, 8.394, 22.298], [0.308, 9.245, 19.511], [2.08, 2.079, 18.505], [7.235, 4.604, 19.548], [9.005, 6.553, 17.519], [3.828, 4.635, 19.758], [10.44, 3.77, 16.334], [7.282, 5.814, 23.413], [3.782, 5.814, 23.412], [0.232, 3.096, 18.465], [9.032, 6.963, 23.833], [5.531, 9.768, 23.765], [6.47, 9.524, 13.33], [2.03, 4.522, 23.787], [5.533, 3.146, 22.319], [3.648, 0.848, 19.086], [2.008, 3.068, 16.726], [3.196, 5.423, 16.862], [0.282, 5.813, 23.411], [7.438, 5.351, 17.676], [3.78, 4.554, 21.833], [0.283, 0.557, 23.401], [6.017, 1.078, 16.518], [3.38, 8.075, 17.976], [5.402, 5.723, 19.312], [0.281, 4.555, 21.832], [5.532, 4.522, 23.787], [7.283, 4.556, 21.832], [2.051, 8.619, 20.177], [0.282, 2.032, 22.023], [9.035, 9.766, 23.766], [2.031, 6.963, 23.832], [9.097, 5.901, 19.497], [3.782, 7.277, 22.017], [0.281, 7.277, 22.015], [9.032, 8.393, 22.299], [5.544, 8.507, 20.165], [8.994, 3.527, 20.278], [2.034, 3.146, 22.318], [9.033, 1.706, 23.84], [7.282, 7.277, 22.015], [7.284, 2.032, 22.024], [2.144, 3.232, 20.15], [9.213, 2.225, 16.462], [1.894, 6.828, 17.526], [5.535, 1.706, 23.841], [2.033, 9.769, 23.767], [2.126, 5.749, 19.48], [6.818, 0.675, 19.569], [3.778, 9.802, 21.813], [0.418, 3.612, 14.417], [3.663, 0.105, 15.815], [1.667, 7.207, 15.57], [5.472, 4.294, 13.738], [8.746, 5.927, 13.95], [8.987, 1.633, 18.94], [7.465, 7.864, 17.793], [3.676, 1.531, 14.383], [5.299, 9.757, 17.98], [10.23, 1.776, 13.041], [4.012, 3.24, 18.015], [9.327, 5.488, 15.763], [6.682, 0.845, 11.506], [1.873, 9.284, 14.785], [5.043, 7.73, 11.441], [5.672, 8.842, 15.639], [5.548, 6.594, 17.042], [1.935, 5.219, 13.763], [0.035, 0.26, 14.894]]}, "structure_after_r2SCAN": {"cell_angstrom": [10.5, 10.5, 29.0], "elements": "Si O O O O Si O Si O O O O O O O O Si O O O O Si Si O Si Si Si Si O O O O O O O O O Si O O O Si Si O O O Si O Si Si Si Si O O Si O O O O O O O Si Si O O Si Si O Si O O O O O O O Hf O O O O O O Hf Hf Hf Hf Hf Hf Hf O O Hf Hf Hf Hf Hf Hf Hf Hf Hf Hf O O O O O Hf O O O Hf O O Hf O O O O O O O O O O O O O Hf O O Hf O O O O O Hf O O O O O O O O Pm Mg Pm O Mg O Pm O O O Pm O O Pm Pm O", "tags": "0000011001100101111111111000100010000001101111100111010010010100111111102211121211121211122221211111122122122111212211122212221222112222111221121111111111111111111", "positions_angstrom": [[9.438, 1.567, 7.295], [3.667, 6.087, 7.455], [10.252, 8.343, 5.675], [7.912, 2.169, 7.448], [0.241, 3.894, 8.576], [0.642, 6.893, 11.458], [5.234, 4.698, 15.848], [0.986, 3.529, 7.203], [6.335, 0.138, 7.21], [8.035, 4.243, 12.975], [3.402, 8.756, 13.344], [3.45, 8.221, 8.978], [4.907, 9.695, 5.318], [1.746, 2.167, 10.432], [9.073, 8.654, 8.174], [3.649, 3.397, 14.681], [3.773, 3.901, 16.266], [6.377, 3.272, 11.233], [0.64, 5.436, 10.679], [0.256, 7.838, 17.65], [2.262, 7.135, 11.676], [6.243, 7.012, 10.598], [7.626, 4.294, 11.429], [10.258, 7.963, 10.593], [10.049, 4.9, 9.601], [6.342, 1.71, 7.565], [2.511, 9.424, 8.388], [1.383, 8.343, 5.878], [9.056, 9.936, 17.722], [2.467, 2.821, 7.325], [5.47, 8.047, 7.258], [5.261, 2.635, 6.749], [6.001, 1.802, 9.127], [9.355, 0.16, 6.515], [1.267, 4.969, 6.529], [10.402, 2.577, 6.439], [9.43, 6.233, 8.915], [3.481, 10.419, 5.73], [10.253, 1.352, 8.689], [1.736, 10.248, 9.508], [5.485, 6.45, 9.287], [2.72, 5.62, 6.208], [5.476, 10.009, 16.213], [8.823, 4.131, 10.366], [3.238, 3.758, 12.03], [6.942, 6.685, 14.05], [2.932, 2.248, 11.564], [7.583, 8.795, 5.93], [6.082, 9.27, 6.394], [6.914, 8.246, 14.41], [3.754, 7.519, 12.398], [9.069, 7.713, 9.475], [2.229, 6.995, 5.444], [4.32, 1.566, 11.04], [9.071, 9.065, 6.586], [2.196, 9.582, 5.159], [10.334, 0.607, 11.227], [1.453, 8.596, 7.484], [3.56, 4.339, 5.542], [7.592, 7.838, 10.184], [3.37, 10.364, 7.37], [8.375, 0.686, 13.769], [4.518, 7.212, 8.267], [3.714, 2.834, 6.228], [6.801, 5.714, 11.38], [8.346, 8.566, 15.115], [6.887, 0.528, 13.086], [5.879, 1.794, 10.715], [2.456, 1.369, 12.879], [0.717, 0.958, 9.956], [4.085, 6.165, 13.241], [3.457, 1.497, 5.299], [0.244, 9.541, 21.51], [3.748, 1.767, 21.718], [5.809, 1.596, 13.648], [10.53, 6.533, 12.911], [7.119, 2.846, 17.983], [7.247, 0.295, 23.098], [5.397, 2.966, 19.878], [7.243, 9.541, 21.511], [0.916, 0.416, 18.49], [8.99, 8.439, 19.916], [0.344, 5.295, 17.492], [5.495, 6.702, 23.529], [0.232, 4.502, 19.443], [3.746, 0.294, 23.097], [8.959, -0.098, 15.661], [5.663, 1.55, 18.362], [3.764, 9.266, 19.24], [1.995, 8.132, 21.994], [8.996, 2.886, 22.014], [8.994, 4.26, 23.483], [1.996, 1.445, 23.534], [7.245, 9.113, 19.179], [5.496, 8.132, 21.994], [0.175, 9.18, 19.118], [2.134, 1.948, 18.148], [7.265, 4.409, 19.28], [8.994, 6.452, 17.332], [3.816, 4.445, 19.412], [10.496, 3.703, 16.043], [7.244, 5.552, 23.108], [3.745, 5.552, 23.108], [0.272, 2.965, 18.136], [8.994, 6.701, 23.529], [5.494, 9.506, 23.461], [6.554, 9.424, 13.347], [1.993, 4.26, 23.483], [5.496, 2.884, 22.015], [3.649, 0.738, 18.941], [2.066, 3.263, 16.497], [3.457, 5.193, 17.399], [0.245, 5.551, 23.107], [7.4, 5.28, 17.46], [3.743, 4.292, 21.529], [0.246, 0.295, 23.097], [6.789, 0.475, 16.215], [3.293, 8.174, 17.51], [5.468, 5.516, 19.264], [0.244, 4.293, 21.528], [5.495, 4.26, 23.482], [7.246, 4.294, 21.528], [1.968, 8.463, 19.806], [0.246, 1.77, 21.718], [8.998, 9.504, 23.462], [1.994, 6.701, 23.527], [9.064, 5.663, 19.275], [3.745, 7.015, 21.712], [0.244, 7.015, 21.71], [8.996, 8.131, 21.994], [5.456, 8.335, 19.857], [8.978, 3.226, 19.961], [1.997, 2.884, 22.014], [8.996, 1.444, 23.536], [7.245, 7.015, 21.711], [7.247, 1.77, 21.72], [2.18, 3.032, 19.809], [9.48, 1.946, 16.077], [1.936, 6.607, 17.527], [5.498, 1.444, 23.536], [1.996, 9.507, 23.462], [2.052, 5.606, 19.456], [7.092, 0.583, 19.319], [3.74, 9.54, 21.509], [0.506, 3.508, 14.151], [4.053, 0.113, 15.676], [2.01, 6.647, 15.517], [5.566, 4.454, 13.603], [8.83, 5.873, 13.805], [8.996, 1.608, 18.359], [7.454, 7.782, 17.698], [3.96, 1.457, 14.165], [5.369, 9.816, 17.847], [10.63, 1.36, 13.258], [4.165, 2.852, 17.555], [9.327, 5.364, 15.605], [6.851, 0.717, 11.45], [2.304, 8.927, 15.202], [5.072, 7.767, 11.439], [5.698, 8.493, 15.566], [5.546, 6.546, 17.106], [2.022, 5.068, 13.44], [0.343, -0.296, 14.955]]}, "notes_on_the_results": {"known_limit": "Where our DFT code holds a lanthanide's 4f shell in the core, it uses pslibrary's PAW files with an added f projector. That projector was set by agreement with VASP, so a repeat in VASP isn't wholly independent. "}, "run_times": ["melt and quench of 2 cells with the learned potential PET-MAD, 64 runs (163 atoms): 2,687 to 6,973 s each on 4 vCPUs (AMD EPYC, Intel Xeon).", "r²SCAN relaxation in our DFT code, 128 runs (163 atoms): 160 to 1,145 s each on 16 vCPUs (AMD EPYC, Intel Xeon).", "HSE06 single point in our DFT code, 4 runs (163 atoms): 549 to 961 s each on 16 vCPUs (AMD EPYC, Intel Xeon)."]}